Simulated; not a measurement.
{"material": "amorphous SiO₂/largely crystalline HfO₂ with an oxide layer of 50% Ge and 50% In", "family": "dipole layers between amorphous silica and largely crystalline hafnia", "design": {"dopant": "In", "codopant": "Ge", "share": 50}, "added_cations_1e14_per_cm2": {"Ge": 3.63, "In": 3.63}, "method": "Learned potentials made this structure. NEP89 quenched the two films, and PET-MAD relaxed them, and then, with every mass set to 25 u, melted the middle of the stack at 5000 K, held it at 3200 K for 4.5 ps, cooled it to 1400 K in 9 ps and then to 100 K, and relaxed it. r²SCAN at 500 eV (PAW, Γ point, dipole correction) then relaxed it for up to 12 steps, towards 0.12 eV/Å. Atoms tagged 0 stayed where the potentials put them, and those tagged 2 moved as one body. The undoped stacks' and crystalline oxides' values were calculated beforehand in the DFT code, with the same PAW files. A threshold shift is the vacuum step of a blank, which is the same stack with a layer of HfO₂, less this stack's.", "check_against_measurements": "This method missed its check: for six elements, differences between mean shifts were 0.32 V off, where 0.25 was allowed and predicting no change gives 0.44. That supports a large change's direction, and not its size. The other quantities are unchecked. No measured shift was compared for Ge. No measured shift was compared for In.", "limits": "There is no silicon channel, gate metal or fixed charge, and the layer was put at the interface by hand. The potentials have no explicit long-range electrostatics. PET-MAD's energies favour large dipoles more than r²SCAN's do, so it probably exaggerates differences between layers. The slab's free faces can set its gap. The melt's height is fixed by an assumed volume for each oxide, which the added thickness mostly repeats.", "note": "This is one small glass. Its step scatters from glass to glass by 0.6 to 1.2 V, depending on the layer, so only the mean of many is a prediction. A state's shares are as the DFT code divides it among the atoms, and another division would give other shares.", "zero_of_the_shifts": "The blank only adds HfO₂ to HfO₂, which should shift nothing, yet its vacuum step lies 0.26 ± 0.05 V from that of the stack with no layer, for an unknown cause. So the zero of these shifts is unsure by about that much, and those from the blank were mostly more negative than the measured ones. This layer's mean shift is negative from the blank and positive from the stack with no layer, so the calculation doesn't show which way it moves a threshold.", "threshold_shift_of_all_cells_V": {"mean": -0.031, "standard_error": 0.067, "cells": 126, "mean_from_the_stack_with_no_layer": 0.234}, "r2SCAN": {"vacuum_step_hafnia_less_silica_eV": -2.294, "slab_gap_eV": 3.532, "highest_filled_state_shares": {"O": 0.96, "Si": 0.03, "Hf": 0.0, "Ge": 0.0, "In": 0.01}, "lowest_empty_state_shares": {"O": 0.56, "Si": 0.0, "Hf": 0.17, "Ge": 0.01, "In": 0.25}, "threshold_shift_V": 0.654, "largest_force_left_eV_per_angstrom": 0.056, "dopants": {"Ge": {"effective_coordination_number": 3.97, "oxygen_bond_angstrom": 1.747, "share_of_its_oxygens_on_Si": 0.47, "share_of_its_oxygens_on_Hf": 0.47}, "In": {"effective_coordination_number": 4.25, "oxygen_bond_angstrom": 2.072, "share_of_its_oxygens_on_Si": 0.2, "share_of_its_oxygens_on_Hf": 0.8}}, "Si_O_Si_bridges": 41, "oxygens_on_one_Si": 14, "O_O_bonds": 0}, "HSE06_on_that_structure": {"vacuum_step_hafnia_less_silica_eV": -2.428, "slab_gap_eV": 4.632}, "structure_from_the_learned_potentials": {"cell_angstrom": [10.5, 10.5, 29.0], "elements": "O O Si O Si O Si O O O O Si O Si O O Si O O O O O O Si O O O O Si O O O Si Si Si O O Si O O Si O Si O O Si Si O O Si O Si Si O Si Si O O O O O O O O O O O Si O O Si Si O O Hf Hf O O O Hf Hf O O O O Hf Hf O Hf O Hf Hf O O O O O O O Hf Hf O O O O O O O O O Hf Hf O O O Hf Hf O O Hf O Hf O O O O Hf O Hf Hf O Hf Hf O O O O O Hf O Hf O O O O O O O Ge O O O Ge In O Ge O O In Ge O O In O O In", "tags": "0000110011101101010100000011000010000101101100111010111101000110010010101112212211121221222121112122111121111221121212222122211122211222121212211111111111111111111111", "positions_angstrom": [[2.664, 7.051, 7.453], [5.564, 3.476, 7.925], [6.219, 0.589, 6.955], [2.446, 10.055, 8.865], [4.351, 4.308, 11.634], [5.351, 0.757, 10.164], [6.163, 3.412, 6.424], [1.375, 8.033, 5.421], [4.956, 0.784, 12.815], [6.576, 6.867, 9.944], [7.67, 6.358, 12.259], [8.824, 4.387, 7.242], [5.117, 5.692, 11.75], [2.966, 8.086, 10.863], [7.292, 1.156, 8.067], [10.322, 6.168, 12.461], [5.41, 6.345, 5.931], [3.858, 7.224, 9.772], [6.736, 7.254, 5.622], [7.757, 10.305, 10.316], [0.376, 8.959, 7.672], [8.032, 5.595, 7.922], [9.531, 3.603, 8.483], [0.558, 3.048, 8.505], [3.46, 4.846, 8.503], [6.916, 9.828, 6.22], [4.612, 3.561, 13.014], [7.36, 2.417, 10.436], [0.179, 8.973, 6.074], [4.008, 6.889, 5.237], [3.392, 2.081, 8.525], [5.607, 4.732, 5.607], [1.994, 2.86, 11.348], [7.649, 8.38, 6.412], [3.836, 6.4, 8.38], [9.908, 4.815, 6.102], [5.872, 1.86, 5.958], [8.57, 9.412, 14.077], [5.21, 6.528, 7.529], [0.009, 10.254, 10.022], [8.189, 2.746, 11.798], [7.77, 8.082, 8.023], [6.286, 6.765, 11.534], [9.11, 6.513, 10.084], [9.162, 8.438, 5.775], [3.307, 0.58, 7.902], [7.898, 6.788, 9.009], [1.529, 9.862, 16.532], [8.866, 4.189, 11.565], [0.934, 4.253, 5.996], [2.716, 4.345, 11.48], [4.21, 3.451, 8.789], [6.898, 1.051, 9.708], [3.613, 9.55, 11.186], [1.012, 9.335, 9.134], [4.252, 0.527, 11.372], [0.987, 2.714, 5.375], [4.787, 3.515, 10.3], [1.383, 4.032, 7.526], [1.86, 5.415, 5.363], [4.829, 0.07, 7.651], [1.049, 2.941, 10.037], [9.378, 1.611, 11.864], [2.594, 0.757, 6.448], [7.766, 3.491, 6.443], [7.288, 2.578, 13.158], [0.278, 0.039, 5.567], [2.464, 6.873, 5.833], [5.766, 8.127, 12.247], [0.528, 1.597, 7.756], [9.056, 5.812, 11.598], [1.073, 1.298, 6.226], [2.527, 7.489, 18.008], [8.076, 3.138, 16.12], [9.569, 5.256, 19.321], [2.468, 8.725, 23.343], [0.998, 8.728, 21.949], [2.04, 1.782, 18.272], [8.968, 8.736, 21.742], [2.47, 1.723, 23.342], [6.229, 7.245, 18.564], [6.962, 9.574, 14.24], [3.875, 6.527, 16.085], [1.322, 10.476, 23.763], [9.069, 8.036, 14.76], [2.469, 5.221, 23.34], [10.386, 3.474, 22.227], [4.857, 2.393, 18.54], [7.723, 5.226, 23.327], [3.767, 6.974, 23.712], [5.132, 6.975, 22.237], [5.764, 0.069, 18.124], [3.766, 10.474, 23.718], [7.185, 9.13, 18.907], [8.022, 3.819, 18.884], [2.103, 10.033, 19.767], [8.969, 1.725, 21.745], [9.214, 0.119, 15.007], [1.001, 5.224, 21.944], [5.13, 10.475, 22.239], [3.35, 8.707, 16.401], [5.658, 1.606, 16.242], [4.947, 10.417, 19.98], [10.316, 7.027, 20.15], [3.714, 8.729, 21.756], [3.301, 2.231, 14.883], [8.097, 6.73, 19.072], [10.239, 3.447, 20.103], [0.667, 2.611, 15.454], [6.244, 8.726, 21.943], [5.133, 3.474, 22.236], [5.53, 2.218, 14.071], [3.839, 0.079, 17.333], [6.246, 1.723, 21.95], [6.158, 5.529, 17.43], [10.388, 6.976, 22.225], [9.012, 8.566, 19.613], [9.019, 6.978, 23.695], [6.576, 10.473, 23.761], [7.721, 8.727, 23.328], [8.972, 5.227, 21.742], [6.591, 3.254, 17.397], [1.322, 3.475, 23.763], [9.018, 10.478, 23.705], [3.718, 1.722, 21.756], [1.592, 7.364, 15.406], [9.478, 1.856, 15.906], [7.288, 1.411, 18.435], [7.724, 1.724, 23.332], [10.384, 10.478, 22.23], [3.766, 3.471, 23.712], [0.854, 0.089, 18.311], [3.561, 2.199, 16.909], [6.246, 5.226, 21.942], [6.577, 3.479, 23.758], [1.325, 6.973, 23.758], [4.97, 7.114, 20.045], [9.017, 3.477, 23.698], [2.029, 5.717, 16.811], [3.718, 5.221, 21.756], [8.895, 1.996, 19.545], [1.0, 1.726, 21.947], [6.578, 6.977, 23.756], [9.886, 0.064, 20.006], [10.034, 8.958, 17.973], [6.228, 6.829, 14.76], [2.858, 7.346, 12.275], [3.006, 1.603, 11.245], [5.373, 5.709, 15.793], [4.254, 8.962, 14.678], [0.246, 5.455, 17.763], [9.181, 9.442, 12.567], [5.714, 8.357, 13.977], [3.349, 1.299, 19.768], [5.496, 3.975, 15.59], [1.888, 3.15, 14.344], [9.907, 1.502, 17.818], [1.485, 8.158, 10.142], [3.252, 8.325, 19.744], [9.249, 0.006, 11.185], [1.926, 4.874, 14.727], [2.993, 4.092, 17.197], [1.513, 6.477, 13.423], [5.225, 8.571, 17.429], [1.231, 2.751, 12.785], [10.499, 8.497, 16.036]]}, "structure_after_r2SCAN": {"cell_angstrom": [10.5, 10.5, 29.0], "elements": "O O Si O Si O Si O O O O Si O Si O O Si O O O O O O Si O O O O Si O O O Si Si Si O O Si O O Si O Si O O Si Si O O Si O Si Si O Si Si O O O O O O O O O O O Si O O Si Si O O Hf Hf O O O Hf Hf O O O O Hf Hf O Hf O Hf Hf O O O O O O O Hf Hf O O O O O O O O O Hf Hf O O O Hf Hf O O Hf O Hf O O O O Hf O Hf Hf O Hf Hf O O O O O Hf O Hf O O O O O O O Ge O O O Ge In O Ge O O In Ge O O In O O In", "tags": "0000110011101101010100000011000010000101101100111010111101000110010010101112212211121221222121112122111121111221121212222122211122211222121212211111111111111111111111", "positions_angstrom": [[2.664, 7.051, 7.453], [5.564, 3.476, 7.925], [6.219, 0.589, 6.955], [2.446, 10.055, 8.865], [4.404, 4.23, 11.657], [5.376, 0.729, 10.119], [6.163, 3.412, 6.424], [1.375, 8.033, 5.421], [5.062, 0.667, 12.749], [6.585, 6.765, 9.902], [7.709, 6.206, 12.202], [8.824, 4.387, 7.242], [5.131, 5.635, 11.766], [2.992, 8.056, 10.839], [7.292, 1.156, 8.067], [10.392, 6.105, 12.371], [5.41, 6.345, 5.931], [3.898, 7.207, 9.768], [6.736, 7.254, 5.622], [7.768, 10.242, 10.268], [0.376, 8.959, 7.672], [8.032, 5.595, 7.922], [9.531, 3.603, 8.483], [0.558, 3.048, 8.505], [3.46, 4.846, 8.503], [6.916, 9.828, 6.22], [4.741, 3.448, 12.994], [7.402, 2.357, 10.437], [0.179, 8.973, 6.074], [4.008, 6.889, 5.237], [3.392, 2.081, 8.525], [5.607, 4.732, 5.607], [2.032, 2.784, 11.326], [7.649, 8.38, 6.412], [3.836, 6.4, 8.38], [9.908, 4.815, 6.102], [5.872, 1.86, 5.958], [8.646, 9.157, 13.967], [5.21, 6.528, 7.529], [0.044, 10.218, 10.01], [8.282, 2.661, 11.765], [7.77, 8.082, 8.023], [6.335, 6.655, 11.485], [9.136, 6.497, 10.055], [9.162, 8.438, 5.775], [3.307, 0.58, 7.902], [7.917, 6.78, 8.991], [1.677, 9.669, 16.321], [8.979, 4.091, 11.519], [0.934, 4.253, 5.996], [2.752, 4.273, 11.582], [4.21, 3.451, 8.789], [6.923, 1.008, 9.689], [3.644, 9.51, 11.154], [1.037, 9.302, 9.119], [4.306, 0.465, 11.331], [0.987, 2.714, 5.375], [4.789, 3.483, 10.294], [1.383, 4.032, 7.526], [1.86, 5.415, 5.363], [4.829, 0.07, 7.651], [1.099, 2.938, 10.023], [9.426, 1.486, 11.843], [2.594, 0.757, 6.448], [7.766, 3.491, 6.443], [7.41, 2.482, 13.137], [0.278, 0.039, 5.567], [2.464, 6.873, 5.833], [5.874, 8.054, 12.158], [0.528, 1.597, 7.756], [9.116, 5.725, 11.533], [1.073, 1.298, 6.226], [2.653, 7.266, 17.838], [8.146, 2.834, 15.975], [9.716, 4.993, 19.142], [2.674, 8.455, 23.11], [1.204, 8.458, 21.717], [2.168, 1.56, 18.096], [9.175, 8.466, 21.509], [2.676, 1.453, 23.11], [6.417, 7.016, 18.354], [7.057, 9.368, 14.237], [3.992, 6.29, 15.92], [1.529, 10.206, 23.531], [9.144, 7.77, 14.613], [2.675, 4.951, 23.108], [10.592, 3.204, 21.994], [4.979, 2.284, 18.403], [7.929, 4.957, 23.094], [3.973, 6.704, 23.48], [5.338, 6.706, 22.004], [5.946, -0.212, 17.872], [3.972, 10.204, 23.485], [7.403, 8.871, 18.603], [8.17, 3.572, 18.73], [2.287, 9.803, 19.582], [9.175, 1.456, 21.512], [9.379, -0.17, 14.884], [1.207, 4.954, 21.711], [5.336, 10.205, 22.007], [3.453, 8.48, 16.233], [5.771, 1.337, 16.134], [5.155, 10.15, 19.762], [10.513, 6.761, 19.928], [3.921, 8.459, 21.524], [3.39, 2.011, 14.757], [8.242, 6.472, 18.955], [10.414, 3.174, 19.883], [0.775, 2.384, 15.388], [6.451, 8.456, 21.711], [5.339, 3.204, 22.004], [5.66, 2.061, 14.011], [3.973, -0.159, 17.252], [6.453, 1.454, 21.718], [6.359, 5.315, 17.233], [10.594, 6.706, 21.993], [9.206, 8.291, 19.381], [9.226, 6.709, 23.462], [6.782, 10.203, 23.529], [7.928, 8.457, 23.096], [9.179, 4.957, 21.509], [6.715, 3.031, 17.304], [1.528, 3.206, 23.531], [9.224, 10.208, 23.472], [3.925, 1.452, 21.524], [1.729, 7.151, 15.247], [9.58, 1.605, 15.732], [7.4, 1.177, 18.316], [7.93, 1.454, 23.1], [10.59, 10.208, 21.997], [3.973, 3.201, 23.48], [1.023, -0.158, 18.125], [3.681, 2.023, 16.774], [6.453, 4.957, 21.71], [6.784, 3.209, 23.525], [1.531, 6.703, 23.525], [5.163, 6.853, 19.828], [9.223, 3.207, 23.465], [2.126, 5.511, 16.654], [3.925, 4.951, 21.524], [9.056, 1.732, 19.346], [1.207, 1.456, 21.715], [6.784, 6.707, 23.524], [10.078, -0.206, 19.801], [10.245, 8.679, 17.768], [6.312, 6.606, 14.593], [2.909, 7.32, 12.25], [3.073, 1.558, 11.231], [5.488, 5.479, 15.642], [4.346, 8.801, 14.537], [0.341, 5.209, 17.562], [9.18, 9.252, 12.442], [5.806, 8.175, 13.887], [3.552, 1.031, 19.535], [5.551, 3.723, 15.533], [1.973, 2.933, 14.266], [10.026, 1.208, 17.622], [1.514, 8.115, 10.115], [3.47, 8.114, 19.512], [9.258, -0.099, 11.137], [2.013, 4.656, 14.616], [3.076, 3.886, 17.044], [1.649, 6.2, 13.253], [5.364, 8.31, 17.214], [1.238, 2.593, 12.731], [10.64, 8.326, 15.784]]}, "run_times": ["melt and quench of 2 cells with the learned potential PET-MAD, 64 runs (166 atoms): 2,093 to 8,731 s each on 4 vCPUs (AMD EPYC, Intel Xeon).", "r²SCAN relaxation, 128 runs (166 atoms): 123 to 1,197 s each on 16 vCPUs (AMD EPYC, Intel Xeon).", "HSE06 single point, 4 runs (166 atoms): 577 to 977 s each on 16 vCPUs (AMD EPYC, Intel Xeon)."]}